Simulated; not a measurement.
{"formula": "Li8PbO6", "space_group": "R-3", "property": "point defect", "of": {"defect": "Pb vacancy"}, "method": {"name": "HSE06 supercell at one k-point, with the atoms held where r²SCAN left them after a search in PBEsol, and corrected for its size", "program": "VASP 6.6.1, with our DFT code for the band gap and the permittivities, and pydefect 0.10.1 for the correction", "known_error": "This sort of defect wasn't checked systematically, but donors' levels deeper than 0.1 eV were 0.3 eV from measured ones on average, and anion vacancies' 0.5 eV; it binds localised holes less deeply than our study in r²SCAN, by up to 2 eV in the widest gaps."}, "notes": ["Charges from +4 to −4 were calculated, in a supercell of 90 atoms whose images lie 9.9 Å apart. There, at one mean-value k-point, away from Γ, VASP relaxed 70 defect structures with PBEsol, and then, with r²SCAN, the best at each charge that the defect held. A relaxation stops, often at its first step in the second functional, once it is predicted to gain under 4 meV more in the first or 8 meV in the second, and that gain is counted. One that runs out of steps may have up to 50 meV left. The size correction (after Kumagai and Oba) uses a static permittivity of 11.9 to 12.2 by axis.", "In such a compound of Pb, HSE06's gap may be too wide as well as too narrow, and the levels' depths err with it.", "The remaining notes are on the crystal's structure and ground state.", "The gap in r²SCAN is typically 20 to 30% too narrow, by our tests."], "caution": "Some of these results are doubtful; see the notes after them.", "values": {"host_band_gap_eV": 4.08, "stable_charges": null, "transition_levels": [{"charges": "+3/+2", "above_valence_band_eV": null, "below_conduction_band_eV": null}, {"charges": "+2/0", "above_valence_band_eV": null, "below_conduction_band_eV": null}, {"charges": "0/-2", "above_valence_band_eV": null, "below_conduction_band_eV": null}, {"charges": "-2/-3", "above_valence_band_eV": null, "below_conduction_band_eV": null}, {"charges": "-3/-4", "above_valence_band_eV": 2.38, "below_conduction_band_eV": 1.7}]}, "structure": {"cell": {"a": 5.521, "c": 15.626}, "sites": [["Li", "6c", 0, 0, 0.3491], ["Li", "18f", 0.0199, 0.3712, 0.8787], ["Pb", "3a", 0, 0, 0], ["O", "18f", 0.0083, 0.3559, 0.7507]], "relaxed_in": "r²SCAN", "starting_structure": "a measured one from the Crystallography Open Database"}, "ground_state": {"method": "r²SCAN", "program": "our DFT code", "energy_above_hull_meV_per_atom": 0, "magnetic_order": "none"}, "notes_on_the_results": {"notes": ["VASP then ran HSE06 on seven of the defect's structures and on the perfect cell, with the atoms held. Those are the states that were stable in r²SCAN or might become so, and the hybrid hasn't tested any other charge. The valence-band top is the perfect cell's highest level, moved by r²SCAN's step from its k-point to the true top, and the gap of 4.1 eV is HSE06's by our DFT code. These values leave out spin–orbit coupling, which widens the ground state's gap by 0.02 eV.", "The study in r²SCAN has these doubts. At a charge of −2 the second hole comes out 1.31 eV less deep than the first, but from plain r²SCAN, which tends to spread such carriers. So that charge may well lie lower, and its energy and levels aren't settled. That charge may be the lowest in mid-gap, so the energy there isn't settled. With the Fermi level at the conduction-band bottom, Li on Pb's site and a distant vacancy of Li together cost 1.1 eV less, so there this vacancy may turn into such a pair. By this method a hole also traps itself in the perfect crystal, by 0.64 eV, so no more than the rest of its depth binds it to the defect. Whether a charge more positive than −2 is stable isn't known, since that turns on an energy that this method can't give. The hybrid ran only on its structures, so a level beside a charge of −2 isn't settled here either.", "As the Fermi level rises through the gap, the defect's charge seems to go from +3 to +2, then 0, then −2, then −3, then −4. (+3/+2) isn't settled, and came out 0.04 eV above the valence-band top and 4.04 eV below the conduction-band bottom. (+2/0) isn't settled, and came out 1.12 eV above the valence-band top and 2.96 eV below the conduction-band bottom. It takes more than one electron at once (negative U), and there the charge +1 lies 0.17 eV higher. (0/−2) isn't settled: at a charge of −1, a further hole may well be held like the one before it, but this method can't show by how much. Whatever that state's energy, the charges 0 and −2 cross 1.88 eV above the valence-band top and 2.21 eV below the conduction-band bottom. The charge of 0 may not be stable at all, since the state at a charge of −1 may lie lower. (−2/−3) isn't settled, and came out 1.96 eV above the valence-band top and 2.12 eV below the conduction-band bottom. (−3/−4) lies 2.38 eV above the valence-band top and 1.70 eV below the conduction-band bottom.", "Counting from the valence-band top, the study from r²SCAN's energies, in the same gap, has (+3/+2) at 0.30 eV; (+2/+1) at 0.80 eV; (+1/0) at 1.29 eV; (0/−2) unsettled at 1.53 eV; (−2/−3) unsettled at 1.77 eV; (−3/−4) at 3.08 eV. That study's energy at a charge of −3 isn't plain r²SCAN's, whose self-interaction tends to spread a carrier. The trapped hole's energy is taken from its orbital, as calculated in the same structure without that carrier. Not all of that study's levels are settled.", "At a charge of −4, one Li atom nearby moves 2.3 Å, into the empty site, and then has 4 O at 1.87 to 2.22 Å and 1 Li at 2.28 Å. At a charge of −3, with one unpaired electron and 89% of the atoms' spin on two O, one Li atom nearby moves 2.4 Å, into the empty site, and then has 4 O at 1.89 to 2.25 Å. At a charge of −2, with two unpaired electrons and 87% of the atoms' spin on four O, one Li atom nearby moves 2.3 Å, into the empty site, and then has 3 O at 1.89 to 2.07 Å. At a charge of 0, one O atom nearby moves 1.7 Å towards the site, and then has 2 O at 1.48 Å. At a charge of +2, one Li atom nearby moves 2.0 Å towards the site, and then has 4 O at 1.82 to 1.94 Å, and 5 atoms have between them formed 3 O–O bonds of 1.46 to 1.52 Å.", "At a charge of +3, HSE06 leaves a force of 1.9 eV/Å, net of any in the perfect cell, on an atom, so that state might gain up to some tenths of an eV by relaxing. With self-interaction taken out, the study in r²SCAN traps a hole 3.08 eV from the valence-band top, at a charge of −3. Methods can differ by half an eV or more on such a carrier, even on one structure.", "At a charge of −2 or above, the vacancy's holes can bond the anions around it in many ways. So further starting structures brought those anions together, or moved one towards the empty site. The most promising new structures, if any, were also relaxed in r²SCAN, and count where it finds them clearly lower. A still lower one isn't ruled out. That near the valence-band top, and at so high a charge, (+3/+2) may not lie in the gap at all, given the error of the correction for the cell's size.", "Each charge's spin was chosen at a k-point that splits degenerate levels, and in PBEsol unless another came close there, so a higher one may be the true one. At a charge of −4, −3 and −2 it has in effect become Li on Pb's site beside a vacancy of Li. No barrier to that change was calculated, so a plain vacancy may persist, with other levels. Only the nearest neighbours are listed, so longer bonds may be left out."]}, "run_times": {"this_property": ["Our DFT code, r²SCAN single point (15 atoms, 4×4×4 k-mesh): 6 s on 4 vCPUs (AMD EPYC).", "Our DFT code, HSE06 single point with band energies (15 atoms, 50 k-points, bands at 2 k-points): 29 s on 16 vCPUs (AMD EPYC).", "Our DFT code, r²SCAN single point with band energies (15 atoms, 196 k-points, bands at 4 k-points): 7 s on 4 vCPUs (AMD EPYC).", "Our DFT code, r²SCAN DFPT Γ-point phonons, permittivity and Born charges with their ground state (15 atoms, 4×4×4 k-mesh, further k-points of its own for the field's response): 15 s on 16 vCPUs (AMD EPYC).", "pydefect, finite-size charge corrections, 89 runs: 2 to 8 s each on 4 vCPUs, summing to 3.7 min.", "Its runs, timed or not, include those on the perfect crystal, and the semilocal search for the defect's structures."]}}